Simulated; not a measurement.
{"formula": "Pb2O(SO4)", "space_group": "C2/m", "property": "surface energy and band edges", "of": {"face": "(1 1 0)", "termination": "Pb, with O at 0.62 Å beneath it as cut"}, "method": {"name": "r²SCAN on a slab, with HSE06 for the band edges that are marked so", "program": "dft", "known_error": "In our tests on ten faces, ionisation energies were on average 0.4 eV off in HSE06 and 0.8 in r²SCAN, and up to 1.1 and 1.7 too low (MgO), and seven faces' affinities 0.3 and 0.4 eV off on average, and up to 0.9 and 1.2; the surface energy is untested."}, "notes": ["The cut breaks 4.1 Pb–O (2.29 Å) bonds per nm², besides 4.1 Pb–O (2.81 Å) contacts, for the two new faces together.", "The slab is bare and stoichiometric. A learned potential (PET-OMat) chose its cut and starting positions, from which r²SCAN relaxed it, with its middle held. A reconstruction may have been missed.", "The remaining notes are on the crystal's structure and ground state.", "The gap in r²SCAN is typically 20 to 30% too narrow, by our tests.", "With spin–orbit coupling a gap in r²SCAN is usually too narrow, so it needn't be nearer the real one than the gap without."], "values": {"surface_energy_J_per_m2": 0.29, "ionisation_energy_eV": 5.71, "electron_affinity_eV": 2.1, "ionisation_energy_hse06_eV": 6.11, "electron_affinity_hse06_eV": 1.81, "gap_at_face_eV": 3.61, "tensile_surface_stress_averaged_over_directions_N_per_m": 0.0, "outer_atoms_move_out_from_slab_middle_A": {"Pb": -0.46}}, "structure": {"cell": {"a": 13.809, "b": 5.704, "c": 7.077, "beta": 115.48}, "sites": [["Pb", "4i", 0.0265, 0, 0.2723], ["Pb", "4i", 0.3538, 0, 0.8957], ["S", "4i", 0.3315, 0, 0.3418], ["O", "4g", 0, 0.2471, 0], ["O", "4i", 0.2146, 0, 0.2871], ["O", "4i", 0.3946, 0, 0.5722], ["O", "8j", 0.1429, 0.2882, 0.7504]], "relaxed_in": "r²SCAN", "starting_structure": "a measured one from the Crystallography Open Database", "slab": {"atoms": 48, "thickness_A": 15.6, "surface_cell": {"a": 7.08, "b": 7.47, "gamma": 113.4}}}, "ground_state": {"method": "r²SCAN", "program": "dft", "energy_above_hull_meV_per_atom": 0, "magnetic_order": "none"}, "notes_on_the_results": {"notes": ["The values leave out spin–orbit coupling, which takes the crystal's gap from 3.61 to 3.45 eV, and can move both band edges."]}, "run_times": {"this_property": ["The learned potential PET-OMat, first guess at the structure, which DFT may not use (16 atoms): 9 s on 4 vCPUs (Intel Xeon).", "The learned potential PET-OMat, screening and relaxations of candidate slabs, 3 runs (at most 128 atoms): from 2.8 min (1 face) to 20 min (14 faces) on 16 vCPUs (AMD EPYC), summing to 28 min.", "r²SCAN relaxation in a fixed cell, 6 runs (cell with vacuum): from 18 s (32 atoms, 9 k-points, 6 steps) to 2.0 min (144 atoms, 4 k-points, 9 steps) on 16 vCPUs (AMD EPYC), summing to 5.6 min.", "r²SCAN single point, 6 runs (cell with vacuum): from 13 s (32 atoms, 16 k-points) to 1.8 min (144 atoms, 6 k-points) on 16 vCPUs (AMD EPYC), summing to 3.6 min.", "r²SCAN single point, 5 runs: from 12 s (16 atoms, 45 k-points) to 28 s (32 atoms, 9 k-points, cell with vacuum) on 4 vCPUs (AMD EPYC), summing to 88 s.", "r²SCAN single point with band energies, 3 runs (cell with vacuum): from 29 s (48 atoms, 9 k-points, bands at 20 k-points) to 3.2 min (144 atoms, 6 k-points, bands at 14 k-points) on 16 vCPUs (AMD EPYC), summing to 4.3 min.", "r²SCAN single point with band energies, 2 runs (16 atoms, bands at 1 k-point): 6 s (30 k-points) and 6 s (36 k-points) on 4 vCPUs (AMD EPYC).", "HSE06 single point with band energies (16 atoms, 30 k-points, bands at 2 k-points): 18 s on 16 vCPUs (AMD EPYC).", "HSE06 single point, 2 runs (32 atoms, cell with vacuum): 34 s (4 k-points) and 43 s (9 k-points) on 16 vCPUs (AMD EPYC).", "Together these used 12 vCPU-hours.", "These runs were for 3 cuts of its faces together."]}}